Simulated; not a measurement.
{"formula": "Ca2BiAlO6", "space_group": "P2_1/c", "property": "band gap", "method": {"name": "HSE06, without phonons or spin–orbit coupling, but for the values that name the coupling", "program": "dft", "known_error": "In our tests on 150 semiconductors to which it gave 1 to 4 eV, HSE06 missed the measured gap by 0.3 eV on average, and was up to about 1 eV too narrow in ionic ones."}, "notes": ["The change that spin–orbit coupling makes to the gap is from HSE06 made self-consistent with it.", "Coordinates of k are in the reciprocal axes of the conventional cell."], "structure": {"cell": {"a": 5.437, "b": 5.564, "c": 9.443, "beta": 124.83}, "sites": [["Ca", "4e", 0.2639, 0.0507, 0.751], ["Bi", "2a", 0, 0, 0], ["Al", "2d", 0.5, 0, 0.5], ["O", "4e", 0.1679, 0.0305, 0.2618], ["O", "4e", 0.2614, 0.694, 0.048], ["O", "4e", 0.3599, 0.2152, 0.0502]], "relaxed_in": "r²SCAN", "starting_structure": "a calculated one from the Alexandria database"}, "values": {"band_gap_eV": 3.23, "gap_type": "indirect", "valence_top_at": "zone-boundary point k = (0.5, 0.5, −0.5)", "conduction_bottom_at": "Γ", "least_direct_gap_eV": 3.35, "least_direct_gap_at": "Γ", "band_gap_with_spin_orbit_eV": 3.25, "least_direct_gap_with_spin_orbit_eV": 3.38}, "ground_state": {"method": "r²SCAN", "program": "dft", "energy_above_hull_meV_per_atom": 16, "band_gap_eV": 2.31, "band_gap_with_spin_orbit_eV": 2.34, "magnetic_order": "none"}, "run_times": {"this_property": ["HSE06 single point with band energies, 2 runs (20 atoms): 29 s (18 k-points, bands at 1 k-point) and 32 s (40 k-points, bands at 5 k-points) on 16 vCPUs (AMD EPYC).", "HSE06+SOC single point with band energies (20 atoms, 18 k-points, bands at 1 k-point): 2.1 min on 16 vCPUs (AMD EPYC).", "Together these used 50 vCPU-minutes."]}}